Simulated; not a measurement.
{"formula": "MgAgAl3", "space_group": "P2_1/m", "property": "electric field gradients and quadrupole couplings", "method": {"name": "r²SCAN", "program": "dft", "known_error": "In our tests on 74 crystals, 83 quadrupole couplings of various elements lay typically 10% from the measured ones, and within 25% four times in five, though small ones can be far off."}, "notes": ["The gradients are for atoms at rest. Vzz is the tensor's principal value of largest size. A coupling is the size of eQVzz/h, for the isotope's tabulated quadrupole moment Q (Stone, IAEA, INDC(NDS)-0833, 2021). A site's number counts its element's sites in the structure's order."], "caution": "Some of these results are doubtful; see the notes after them.", "values": {"sites": {"Mg": {"Vzz_1e21_V_per_m2": 1.06, "asymmetry": 0.9, "isotope": "25Mg", "quadrupole_coupling_size_MHz": 5.11, "highest_NQR_line_MHz": 1.37}, "Ag": {"Vzz_1e21_V_per_m2": -1.29, "asymmetry": 0.47}, "Al1": {"Vzz_1e21_V_per_m2": -2.01, "asymmetry": 0.19, "Vzz_axis": "along c (towards a neighbouring Ag)", "isotope": "27Al", "quadrupole_coupling_size_MHz": 7.12, "highest_NQR_line_MHz": 2.12}, "Al2": {"Vzz_1e21_V_per_m2": 1.26, "asymmetry": 0.33, "Vzz_axis": "at 82° to its shortest bond (to Al)", "isotope": "27Al", "quadrupole_coupling_size_MHz": 4.46, "highest_NQR_line_MHz": 1.31}}}, "structure": {"cell": {"a": 5.118, "b": 5.361, "c": 6.989, "beta": 110.48}, "sites": [["Mg", "2e", 0.2151, 0.25, 0.1525], ["Ag", "2e", 0.6231, 0.25, 0.9608], ["Al", "2e", 0.6727, 0.25, 0.5999], ["Al", "4f", 0.1967, 0.0031, 0.6879]], "relaxed_in": "r²SCAN", "starting_structure": "a calculated one from the Alexandria database"}, "ground_state": {"method": "r²SCAN", "program": "dft", "energy_above_hull_meV_per_atom": 78, "magnetic_order": "none"}, "notes_on_the_results": {"notes": ["By Löwdin's projections, Al1's p orbital along the axis of Vzz holds 0.94 electrons, and the two across it 0.75 each on average; Al2's p orbital along the axis of Vzz holds 0.82 electrons, and the two across it 0.83 each on average. These counts move charge from anions to cations, so they compare only between sites with like neighbours, and to about 0.03 electron. In our tests an imbalance of under 0.2 electron followed the gradient poorly.", "At Mg and Ag, a coarser mesh of k-points may change the gradient by up to a quarter, or by 0.04 × 10²¹ V/m² where it is small.", "Where the asymmetry is near 1, Vzz's sign and axis say little."]}, "run_times": {"this_property": ["r²SCAN single point with electric field gradients, 2 runs (10 atoms): 15 s (1,050 k-points) and 25 s (2,240 k-points) on 16 vCPUs (AMD EPYC).", "r²SCAN single point (10 atoms, 490 k-points): 10 s on 16 vCPUs (AMD EPYC).", "Together these used 13 vCPU-minutes."]}}